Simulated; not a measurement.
{"formula": "ZnO", "crystal": "ZnO", "space_group": "P6_3mc", "property": "how much a point defect lowers the lattice thermal conductivity", "of": {"defect": "C on O's site", "site": "2b (0.3333, 0.6667, 0.3793)", "charge": 4, "unpaired_electrons": 0, "masses_amu": {"C": 12.0, "O": 16.0}, "1e20_per_cm3_as_percent_of_the_atoms": 0.12}, "method": {"programs": "VASP 6.6.1, with our own scripts for the relaxations and force constants", "steps": ["The defect's spin and starting structure were taken from a separate search of ours in VASP, among several structures. ", "The aim was to relax it in r²SCAN in supercells of 72 and 192 sites, and in HSE06 and PBEsol in 72, in a uniform background charge, and to take its force constants from moving the nearby atoms by ±0.02 Å, for its scattering of phonons. The runs have a cutoff of 420 eV and one k-point, away from Γ, but for r²SCAN's relaxation in the small supercell, which has 3 symmetric ones."], "sites_in_the_supercells": {"small": 72, "large": 192}}, "structure": {"host": {"sites_in_r²SCAN": [["Zn", "2b", 0.3333, 0.6667, -0.0003], ["O", "2b", 0.3333, 0.6667, 0.3793]], "starting_structure": "a measured one from the Crystallography Open Database"}}, "notes": ["VASP prints its BRMIX warning once in a charged cell's first, rough run, since that starts from neutral atoms' density. That one is harmless."], "run_times": ["r²SCAN relaxation in VASP, 4 runs (72 atoms): 259 to 1,610 s each on 32 vCPUs (AMD EPYC, Intel Xeon).", "r²SCAN relaxation in VASP, 2 runs (72 atoms): 152 to 190 s each on 16 vCPUs (AMD EPYC, Intel Xeon).", "r²SCAN force constants in VASP, 7 runs (72 atoms): 1,971 to 2,824 s each on 16 vCPUs (AMD EPYC, Intel Xeon).", "the change in the force constants, and the supercell's stability, 2 runs: 2 s each on 4 vCPUs (AMD EPYC)."]}